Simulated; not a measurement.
{"formula": "Zn3CrN4", "space_group": "Pmn2_1", "property": "dielectric response", "method": {"name": "r²SCAN perturbation theory, at 0 K", "program": "dft", "known_error": "In our tests against measurements, in r²SCAN, electronic permittivities over 5, in transition metals' compounds, were typically 16% too high (12 crystals), and static ones under 20 in those compounds were 13% off (10, mostly measured at room temperature)."}, "notes": ["In our tests on crystals that have gaps under 1.5 eV and no Pb or Bi, the electronic permittivity was up to 40% off.", "The indices and the reflectance, at normal incidence, hold well below the gap and above the vibrations, and the polarisability is by Clausius and Mossotti's relation. A single permittivity is a mean over directions, and the single index and the reflectance follow from the mean electronic permittivity. The principal indices are listed lowest first, and the birefringence is their spread.", "Tensors have x along a and y in the plane of a and b, and a Born tensor is that of the atom at its site's listed position, with a row for each direction of the field. An element's sites are numbered in the structure's order.", "The listed frequencies are harmonic, at Γ and transverse, with each degenerate set given once. Stability away from Γ wasn't calculated.", "The static permittivity is for a cell that keeps its shape, so it leaves out any part from a piezoelectric strain.", "The remaining notes are on the crystal's structure and ground state.", "The gap in r²SCAN is typically 20 to 30% too narrow, by our tests."], "caution": "Some of these results are doubtful; see the notes after them.", "values": {"static_permittivity": 17.0, "electronic_permittivity": 8.75, "ionic_permittivity": 8.25, "refractive_index": 2.96, "principal_refractive_indices": [2.894, 2.958, 3.019], "birefringence": 0.124, "reflectance_below_the_gap": 0.245, "electronic_polarisability_Å3_per_formula_unit": 15.5, "static_permittivity_tensor": [[17.2, 0, 0], [0, 15.3, 0], [0, 0, 18.5]], "electronic_permittivity_tensor": [[8.75, 0, 0], [0, 8.38, 0], [0, 0, 9.11]], "born_charges_e": [{"site": "Zn1", "mean": 2.27, "tensor": [[2.89, 0, 0], [0, 1.49, 0.24], [0, -0.74, 2.42]]}, {"site": "Zn2", "mean": 2.3, "tensor": [[1.85, -0.27, -0.48], [0.42, 2.68, 0.1], [0.57, -0.33, 2.39]]}, {"site": "Cr", "mean": 3.87, "tensor": [[4.09, 0, 0], [0, 3.28, -0.08], [0, 0.09, 4.24]]}, {"site": "N1", "mean": -2.5, "tensor": [[-1.39, 0, 0], [0, -4.12, -0.98], [0, -1.24, -1.98]]}, {"site": "N2", "mean": -2.66, "tensor": [[-1.31, 0, 0], [0, -1.11, -0.03], [0, -0.13, -5.54]]}, {"site": "N3", "mean": -2.8, "tensor": [[-3.99, 1.54, -1.03], [0.98, -2.44, 0.53], [-1.03, 0.45, -1.95]]}], "infrared_active_frequencies_cm-1": [116, 138, 139, 160, 160, 172, 178, 179, 182, 194, 216, 259, 265, 265, 293, 294, 427, 446, 459, 485, 490, 493, 496, 523, 525, 540, 553, 556, 685, 722, 737, 764, 777, 833, 840], "permittivity_that_each_adds": [0.01, 0.01, 0.02, 0.04, 0.03, 0.0, 0.01, 0.0, 0.0, 0.02, 0.05, 1.81, 1.56, 1.28, 0.04, 0.01, 0.0, 0.01, 0.0, 0.01, 0.07, 0.14, 0.18, 0.0, 0.22, 0.06, 0.01, 0.02, 1.11, 0.0, 0.96, 0.55, 0.0, 0.0, 0.01], "other_optical_frequencies_cm-1": [108, 121, 140, 175, 288, 421, 445, 513, 543, 747], "highest_polar_longitudinal_frequency_cm-1": 864}, "structure": {"cell": {"a": 6.318, "b": 5.481, "c": 5.21}, "sites": [["Zn", "2a", 0, 0.1594, 0], ["Zn", "4b", 0.248, 0.3296, 0.4973], ["Cr", "2a", 0, 0.8273, 0.5013], ["N", "2a", 0, 0.1265, 0.6131], ["N", "2a", 0, 0.8252, 0.1707], ["N", "4b", 0.2284, 0.6779, 0.6124]], "relaxed_in": "r²SCAN", "starting_structure": "a calculated one from the Alexandria database"}, "ground_state": {"method": "r²SCAN", "program": "dft", "energy_above_hull_meV_per_atom": 0, "magnetic_order": "none"}, "notes_on_the_results": {"notes": ["The k-mesh may be coarse for the vibrations. It wasn't refined further, since a small error in their forces would change the static permittivity by under 4%.", "Of the 8.25 that the ions add to the mean permittivity, 1.81 comes from the vibration at 259 cm⁻¹ (kinetic energy 40% Cr, 36% Zn and 24% N), 1.56 from that at 265 cm⁻¹ (40% Zn, 36% Cr and 23% N) and 1.28 from that at 265 cm⁻¹ (40% Cr, 37% Zn and 23% N). The polar vibrations' mean frequency, weighted by what each adds and taken over inverse squares, is 322 cm⁻¹.", "The lowest optical vibration's kinetic energy is 90% Zn, and the highest one's 100% N."]}, "run_times": {"this_property": ["r²SCAN DFPT Γ-point phonons, permittivity and Born charges with their ground state (16 atoms, 96 k-points, further k-points of its own for the field's response): 89 s on 16 vCPUs (Intel Xeon)."]}}